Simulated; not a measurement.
{"formula": "Sc4FePd3", "space_group": "P4/mmm", "property": "orbital make-up of the electronic states", "method": {"name": "r²SCAN, with Löwdin's projections of the states", "program": "our DFT code", "known_error": "In our tests on 61 crystals, our DFT code and VASP agreed within 0.05 eV on a centre and 1 point on a share nine times in ten, but another choice of orbitals often changes a share by 10 to 60% of itself, and typically moves a centre by 0.1 eV, or by 0.3 for an early metal's d and 0.7 for a metal's p."}, "notes": ["Our DFT code projects the states on free atoms' orbitals, made orthogonal by Löwdin's method, and our own script averages over energy, so counts and shares are approximate.", "A shell's centre is the mean energy of the middle 80% of its filled states, over all its element's atoms, and its marks are the means around their 10% and 90% points. Its count includes its share of the bonds, so a formally empty shell has one too.", "Energies are from the Fermi level, and states are counted down to −12 eV, or −17 for Sc 3d. A shell may have gaps between its marks, so its centre is a mean and needn't be a level. Weight in a distant band can pull a mark far out, and the centre too.", "Densities of states are of both spins, and are converged to about 5%, except beside narrow peaks and in dips. Those at the Fermi level are averaged over about 0.1 eV, so beside a steep edge they take in its tail.", "The rest of the states lies in shells that aren't named, such as most elements' outer s, or in no orbital, as between the atoms. Most metals' empty p shells aren't projected on, so their neighbours' counts and shares take in part of that weight.", "The d shell of Sc is wide enough to take in part of the neighbours' states, so its weight in the filled states and at the Fermi level can be too high.", "The remaining notes are on the crystal's structure and ground state.", "r²SCAN puts the magnetic metals Cr, Fe and Co too low in energy beside many of their compounds, so one that has been made can seem unstable, most of all where that element is among its competing phases.", "r²SCAN can give a metal moments that are too large, or that the real one lacks, and can choose the wrong order."], "caution": "The crystal's structure or ground state is in some doubt; see the notes after the results.", "structure": {"cell": {"a": 3.278, "c": 13.019}, "sites": [["Sc", "2g", 0, 0, 0.1187], ["Sc", "2g", 0, 0, 0.3734], ["Fe", "1c", 0.5, 0.5, 0], ["Pd", "1d", 0.5, 0.5, 0.5], ["Pd", "2h", 0.5, 0.5, 0.252]], "relaxed_in": "r²SCAN", "starting_structure": "a calculated one from the Alexandria database"}, "values": {"filled_shells": {"Sc 3d": {"electrons_per_atom": 1.8, "centre_eV": -2.13, "lower_mark_eV": -4.4, "upper_mark_eV": -0.3}, "Fe 3d": {"electrons_per_atom": 6.9, "centre_eV": -1.81, "lower_mark_eV": -3.0, "upper_mark_eV": -0.3}, "Pd 4d": {"electrons_per_atom": 9.3, "centre_eV": -3.73, "lower_mark_eV": -4.6, "upper_mark_eV": -2.6}}, "states_at_the_fermi_level_per_eV_per_atom": 0.7, "mean_states_per_eV_per_atom_in_ranges_from_the_fermi_level": {"−1.5 to 0 eV": 0.69, "−0.3 to 0 eV": 0.82, "0 to 0.3 eV": 0.7, "0 to 1.5 eV": 0.96}, "shares_at_the_fermi_level_percent": {"Sc 3d": 42, "Fe 3d": 26, "Pd 4d": 9, "the rest": 22}, "states_at_the_fermi_level_per_eV_per_atom_of_its_element": {"Sc 3d": 0.59, "Fe 3d": 1.49, "Pd 4d": 0.17}}, "ground_state": {"method": "r²SCAN", "program": "our DFT code", "energy_above_hull_meV_per_atom": 54, "magnetic_order": "ferromagnetic", "kind_of_order_is_decided_in_this_method": false}, "notes_on_the_results": {"notes": ["Within 1.5 eV of the Fermi level the density of states, per eV and atom and averaged over about 0.1 eV, is highest (1.37) at +1.20 eV. Within 1.5 eV of the Fermi level it is lowest (0.37) at −1.45 eV.", "The remaining notes are on the crystal's structure and ground state.", "The magnetic order is undecided, since the lowest states are too close to rank with confidence."]}, "run_times": {"this_property": ["Our DFT code, r²SCAN single point with density of states (8 atoms, 363 k-points, 2,000-point k-mesh for the density of states, spin-polarised): 37 s on 16 vCPUs (AMD EPYC)."]}}